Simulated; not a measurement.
{"formula": "NiIr", "space_group": "I4_1/amd", "property": "phonon-limited electrical resistivity", "method": {"name": "An attempt at harmonic phonons and their coupling to the electrons by linear response in r²SCAN, without spin–orbit coupling, and then at the Boltzmann equation, whose result our own script scales to the converged plasma energy", "program": "dft", "known_error": "In our tests it gave 0.35 to 1.6 times the measured resistivities of 37 compounds, and typically 0.85 times."}, "notes": ["Its metals are perfectly ordered here, and a real alloy of them may not be. The resistivity is the ordered model's. Scattering by disorder is left out, and can far outweigh the phonons', so the disordered alloy's may be many times higher.", "The DFT code relaxed the crystal again in r²SCAN, where its volume is the same. Linear response gave its harmonic phonons and their coupling to the electrons, on a mesh that stands for a supercell 13 Å wide. The electrons' smearing of 0.4 eV, with which the phonons were calculated, can hide a weak charge-density wave. For the sums over the Fermi surface, the phonons and their coupling were interpolated onto a much denser mesh.", "By Drude's formula, the resistivity is scaled from the plasma energy on the Fermi surface's mesh to the converged one. The mean free path isn't scaled, and its change with the mesh isn't given. With an eighth of the points on the mesh for the Fermi surface, the resistivity comes out within 1%, and the wire's differs by under 1%. The full mesh's density of states is within 3% of the converged one. The phonons' own mesh wasn't refined. At q = (0.5, 0, 0.5) in the reciprocal axes of the cell that is given, where a distortion would double the primitive cell, the phonons are merely interpolated, so an instability there could be missed.", "Spin fluctuations are left out, and if they are strong here they would add to the resistivity. Spin–orbit coupling is left out, which may matter with Ir."], "caution": "Some of these results are doubtful; see the notes after them.", "structure": {"origin_choice": 2, "cell": {"a": 3.636, "c": 7.491}, "sites": [["Ni", "4a", 0, 0.75, 0.125], ["Ir", "4b", 0, 0.25, 0.375]], "relaxed_in": "r²SCAN", "starting_structure": "a calculated one from the Alexandria database"}, "values": {"resistivity_300K_microohm_cm": null}, "ground_state": {"method": "r²SCAN", "program": "dft", "energy_above_hull_meV_per_atom": 0, "magnetic_order": "antiferromagnetic", "kind_of_order_is_decided_in_this_method": false}, "notes_on_the_results": {"notes": ["No value is given. The ground state has moments, which a run in PBEsol didn't keep, and this calculation is of the crystal without them.", "The run's numbers follow all the same. They may be far off.", "By the Boltzmann equation, phonons give a perfect crystal 8.45 μΩ cm at 300 K, as the inverse of its mean conductivity. It is 6.53 in the plane of a and b, and 20.5 along c.", "Carriers, in r²SCAN: a plasma energy of 6.03 eV, 1.03 states per eV per atom at the Fermi level, and a root mean square speed of 0.41 × 10⁶ m/s. The plasma energy is a root mean square over directions. It is 6.86 in the plane of a and b, and 3.88 along c.", "Scattering: λ = 0.25, and λ_tr = 0.28 with each collision counted by how much it turns the current. Half of λ_tr comes from phonons under 18.8 meV. The lifetime, by Drude's formula, is 15.9 fs.", "In μΩ cm, the resistivity is 1207 λ_tr over the square of the plasma energy in eV, times 0.95 for how fully 300 K excites the phonons, and times 0.97 for the rest: the current favours the states that scatter least, and the bands change within kT of the Fermi level. With only the temperature and the phonons' excitation changed, as in Ziman's formula, it rises by 0.370% per K at 300 K, and falls to 1.15 μΩ cm at 77 K, where that formula errs high. Half of the resistivity at 77 K comes from phonons under 16.8 meV.", "The mean free path, weighted by the current, is 7.96 nm. A square wire 8 nm wide along a, the best of three directions at right angles, would have 13.7 μΩ cm, if its walls scatter every electron diffusely. Wires in other directions may differ: in our two tests on cubic metals, they gave up to 7% more in NiAl, and about twice as much in ReO₃.", "The remaining notes are on the crystal's structure and ground state.", "The magnetic order is undecided, since the lowest states are too close to rank with confidence. Only some starts reach its moments, and DFT often gives such a metal moments that the real one lacks, so this one's may not be real.", "The moments vanish in a run with spin–orbit coupling, so the magnetic order that is given may exist only without it."]}, "run_times": {"this_property": ["r²SCAN single point (4 atoms, 200 k-points): 4 s on 4 vCPUs (Intel Xeon).", "r²SCAN relaxation (4 atoms, 800 k-points, 6 steps): 12 s on 4 vCPUs (Intel Xeon).", "r²SCAN relaxation (4 atoms, 4,500 k-points, 4 steps): 9 s on 16 vCPUs (Intel Xeon).", "r²SCAN DFPT electron–phonon coupling with its ground state, Boltzmann resistivity and Eliashberg equations (4 atoms, 864 k-points, 32-point q-mesh, 16,384-point fine k- and q-mesh): 31 min on 60 vCPUs (Intel Xeon).", "Together these used 31 vCPU-hours."]}}